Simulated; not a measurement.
{"formula": "BaNd2CuO5", "space_group": "P4/mbm", "property": "relaxed structure and ground state", "method": {"name": "PBE0", "program": "our DFT code", "in_general": "The crystal is relaxed with density functional theory in our DFT code, a plane-wave PAW code, using PBE0, a hybrid functional with a quarter of exact exchange, with spin. DFT starts from a learned potential's guess (PET-MAD or PET-OMat) where that lies near the starting structure, and from the starting structure too where the guess goes far. A few collinear magnetic orders are tried wherever a moment survives, and the relaxation keeps the starting symmetry unless such an order lowers it. All this is at 0 K, for perfectly ordered crystals, without zero-point energy, spin–orbit coupling, a Hubbard U or long-range dispersion forces. Here r²SCAN relaxes each crystal first and searches its magnetic orders. PBE0 then relaxes it again on a coarser k-mesh, and its energy is corrected to the usual mesh by the change that r²SCAN shows between the two. In HSE06, where we tested it, that leaves an error of about 2 meV per atom in an insulator, and up to 20 in a metal. Where both functionals give a crystal no moments and a gap of over 0.15 eV, and r²SCAN shows that the coarser mesh displaces its structure, that is corrected in the same way.", "caveats": ["Holding 4f in the core can leave false steps in formation energy against La and Lu, which keep it in the valence. We haven't measured them in PBE0. A frozen 4f shell overstates the lanthanides' contraction. In our r²SCAN tests against measured cells, insulators' volumes were typically 2% too large with Pr or Nd and 1 to 2% too small with Dy to Tm, against 0.5% too large with Y, La or Lu.", "Our PAW files hold the 4f electrons of Nd in the core, as those of a trivalent ion, so its 4f moments and levels are left out unless a method treats that shell by name."]}, "notes": ["Nd is calculated as trivalent, with its 4f electrons held in the core, so their moment and levels are left out. Its PAW file is pslibrary's, regenerated by Quantum ESPRESSO 7.5's atomic code with an added f projector that was set by agreement with VASP.", "Holding 4f in the core can leave false steps in formation energy against La and Lu, which keep it in the valence. We haven't measured them in PBE0. A frozen 4f shell overstates the lanthanides' contraction. In our r²SCAN tests against measured cells, insulators' volumes were typically 2% too large with Pr or Nd and 1 to 2% too small with Dy to Tm, against 0.5% too large with Y, La or Lu."], "structure": {"cell": {"a": 6.71, "c": 5.822}, "sites": [["Ba", "2a", 0, 0, 0], ["Nd", "4h", 0.1728, 0.6728, 0.5], ["Cu", "2d", 0, 0.5, 0], ["O", "2b", 0, 0, 0.5], ["O", "8k", 0.3613, 0.8613, 0.2417]], "relaxed_in": "PBE0", "starting_structure": "a measured one from the Crystallography Open Database", "before_relaxation": {"space_group": "P4/mbm", "cell": {"a": 6.703, "c": 5.819}, "sites": [["Ba", "2a", 0, 0, 0], ["Nd", "4h", 0.1739, 0.6739, 0.5], ["Cu", "2d", 0, 0.5, 0], ["O", "2b", 0, 0, 0.5], ["O", "8k", 0.362, 0.862, 0.237]]}}, "values": {"volume_Å3_per_atom": 14.56, "density_g_per_cm3": 7.21, "formation_energy_eV_per_atom": -2.725, "band_gap_eV": 4.38, "least_direct_gap_eV": 4.63, "magnetic_order_without_4f_moments": "ferromagnetic", "net_spin_moment_without_4f_moments_μB_per_formula_unit": 1.0, "largest_atomic_spin_moment_without_4f_moments_μB": 0.69}, "measured": ["Measured at an unlisted temperature: a = 6.703 Å and c = 5.819 Å (Monatshefte für Chemie 117, 465, 1986; COD 2002119). The relaxed volume is 0.3% larger. In the measured cell, the relaxed fractional coordinates put every atom within 0.03 Å of its measured place."], "notes_on_the_results": {"notes": ["Relaxed BaNd₂CuO₅: space group P4/mbm, 18 atoms in the primitive cell, 14.56 Å³ per atom, 7.21 g/cm³", "Neighbours: Ba has 10 O (2 at 2.91 and 8 at 2.95 Å). Nd has 8 O (2 at 2.34, 2 at 2.48 and 4 at 2.59 Å). Cu has 4 O at 1.93 Å [CuO₄ square, angles 86 to 94°]. O1 has 4 Nd at 2.48 Å and 2 Ba at 2.91 Å. O2 has 1 Cu at 1.93 Å, 3 Nd (1 at 2.34 and 2 at 2.59 Å) and 2 Ba at 2.95 Å. The shortest Nd–Nd distance is 3.28 Å, Nd–Cu 3.34 Å, Ba–Cu 3.35 Å and Ba–Nd 3.83 Å.", "Formation energy: −2.725 eV per atom, from bcc Ba (space group Im-3m), double hcp Nd (space group P6_3/mmc), fcc Cu (space group Fm-3m) and O₂ molecules.", "Magnetism: ferromagnetic, with a net moment of 1.00 μB per formula unit (μ₀M = 0.089 T). The moments within atomic spheres, whose radii are about 0.4 of each atom's shortest bond and so grow with it, are Cu 0.69, O2 0.08 μB. Nd's 4f moment is left out, since its 4f electrons are held in the core. r²SCAN searched the magnetic orders from nine collinear starts, and its best with opposed spins was then relaxed in PBE0, as were parallel spins. In PBE0 it lies 0.1 meV per Cu below them, which is too little to rank them. In r²SCAN itself, the best order with opposed spins lies 0.2 meV per Cu below parallel spins.", "r²SCAN had relaxed the crystal to 14.61 Å³ per atom.", "Band gap (PBE0): 4.38 eV, from the top of the valence bands at M in the majority spin to the bottom of the conduction bands at a point near k = (0.3, 0.27, 0.5) in the other. The least direct gap within one spin is 4.63 eV, at Γ. On this structure r²SCAN's gap is 1.55 eV, and its least direct gap within one spin is 2.49 eV. Here k is in the reciprocal axes of the conventional cell."]}, "run_times": {"this_calculation": ["The learned potential PET-OMat, first guess at the structure, which DFT may not use (18 atoms): 7 s on 4 vCPUs (AMD EPYC).", "Our DFT code, r²SCAN single point, 16 runs: from 5 s (18 atoms, 24 k-points, light settings) to 28 s (36 atoms, 12 k-points, spin-polarised, light settings) on 4 vCPUs, summing to 4.5 min.", "Our DFT code, r²SCAN single point, 2 runs (36 atoms, 72 k-points, spin-polarised): 41 to 70 s each on 16 vCPUs.", "Our DFT code, r²SCAN relaxation (18 atoms, 36 k-points, spin-polarised, 6 steps): 11 s on 16 vCPUs (Intel Xeon).", "Our DFT code, PBE0 single point, 2 runs (18 atoms, 36 k-points, spin-polarised): 96 s to 1.7 min each on 16 vCPUs (AMD EPYC).", "Our DFT code, PBE0 single point, 2 runs (36 atoms, 18 k-points, spin-polarised): 3.9 to 4.1 min each on 32 vCPUs (Intel Xeon).", "Our DFT code, PBEsol+U single point, 4 runs (spin-polarised): from 7 s (18 atoms, 3×3×3 k-mesh) to 14 s (36 atoms, 8 k-points) on 4 vCPUs (AMD EPYC), summing to 40 s.", "Our DFT code, PBEsol+U search for the lowest filling of the orbitals, 2 runs (spin-polarised, light settings): 5 s (18 atoms, 3×3×3 k-mesh) and 7 s (36 atoms, 8 k-points) on 4 vCPUs (AMD EPYC).", "Our DFT code, PBE0 relaxation (36 atoms, 18 k-points, spin-polarised, 4 steps): 9.8 min on 32 vCPUs (Intel Xeon).", "Our DFT code, PBE0 relaxation (18 atoms, 36 k-points, spin-polarised, 4 steps): 4.5 min on 16 vCPUs (AMD EPYC).", "Our DFT code, r²SCAN single point with band energies, 3 runs (18 atoms, 144 k-points, spin-polarised): from 10 s (bands at 20 k-points) to 13 s (bands at 44 k-points) on 16 vCPUs (AMD EPYC), summing to 35 s.", "Our DFT code, PBE0 single point with band energies (18 atoms, 36 k-points, bands at 5 k-points, spin-polarised): 3.9 min on 16 vCPUs (AMD EPYC).", "Together these used 14 vCPU-hours."]}}